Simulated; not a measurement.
{"film": "amorphous In–Ga–Zn oxide (In:Ga:Zn = 3:1:2)", "defect": "one H in an oxygen vacancy", "method": "Plane-wave PAW DFT in VASP 6.6.1, with the potentials In_d, Ga_d_GW, Zn, O and H, at 450 eV, in a periodic amorphous cell of about 72 metal atoms, made self-consistent at the one k-point (¼, ¼, ¼). Each run begins with a rough one in PBEsol, which in a charged cell gives a BRMIX warning, as it starts from neutral atoms. Every run is a single point at a structure that r²SCAN relaxed in our DFT code, in a cell that a learned potential had quenched. A defect's structure is a minimum from a search about one site. It needn't be the lowest there, nor its charge the stable one. The cell has one defect for about 100 O, and a uniform background cancels any charge. Its O are matched to the perfect film's by the least movement, which also names any vacant site, and a distance from the defect is from the nearest of that site and its H. r²SCAN and LAK are meta-GGAs, and HSE06 is a screened hybrid. A quadrupole coupling, as NMR sees it, is C_Q = eQV_zz/h, where V_zz is the largest principal value in size of the electric field gradient at the nucleus, with the atoms at rest and no spin. η is that tensor's asymmetry, from 0 to 1, and near 1 the sign of C_Q means little. Q is 2.85783 for ²H, −25.58 for ¹⁷O, 772 for ¹¹⁵In, 107 for ⁷¹Ga and 122 for ⁶⁷Zn, in mb (Pyykkö, Mol. Phys. 116, 1328, 2018), the last good to 8%. The cores are frozen, so their polarisation is left out. The atoms described are any H, any hydroxyl's O, the nearest metal to any H on metal and, where electrons are trapped, the nearby metal or pair of metals whose spheres gain most s electrons in r²SCAN. Beside an H, those must also match the metals that hold the electrons in our DFT code. If that leaves no O or no metal, the most changed one is added, which is that within 4 Å whose 1s level the defect moves most, up or down. In, Ga and Zn count as bonded to O within 2.65, 2.35 and 2.5 Å, and to H within 2.45, 2.2 and 2.25, and H to O within 1.3.", "film's_making": "The film is modelled by 7 cubic, periodic and stoichiometric cells of 168 atoms, with no surface and no hydrogen of their own. A learned potential cooled each from a melt, at 10 K/ps from 1,900 to 700 K, at no pressure. 1 more of this film's cells was dropped for beginning to crystallise. r²SCAN relaxed the cells to zero pressure, though a cube keeps a shear stress of about 1 GPa, and aged them: it put a vacancy (neutral, and +2) or a proton at each O, or a hydride beside each metal atom, relaxed, undid that and relaxed again, and kept any form that was over 0.04 eV lower with no O–O or metal–metal bond. A wider search can still find lower ones. A sputtered or ALD film isn't made so, and its structure may differ.", "known_errors": "Against PySCF's r²SCAN with all electrons in 11 small molecules, the gradients at In, Ga and Zn were on average 10 to 12% too small with the usual potentials, and 2 to 4% with semicore ones, which free the next s and p shells. With either they were about 4% too small at O, and 3% too large at H. In four cells of amorphous InGaZnO₄, semicore potentials raised In's by 10%, Ga's by 9% and Zn's by 4%. No value here is corrected for that. In five defects' cells with the usual potentials, a cutoff of 600 eV or four k-points moved an element's in r²SCAN by under 1% on average. No larger cell was tried, and no second code has repeated a film.", "lab_check": "Against seven measured couplings of Zn, Ga and O in crystalline oxides and hydroxides, r²SCAN's median miss was 20%, which misses our bar of 15%, LAK's 20% and HSE06's 18%. r²SCAN's were 20 to 26% too small at three Ga, 43% at the one Zn, and up to 17% too large at three O. With semicore potentials, which we tried afterwards, its median miss was 18%. We found none at In or H, or in a film.", "series": "Quadrupole couplings: single H atoms in oxygen vacancies in amorphous In–Ga–Zn oxide (In:Ga:Zn = 3:1:2)", "cell": {"name": "cell 1, site 154", "atoms_with_no_defect": "In36 Ga12 Zn24 O96", "side_Å": 12.97, "film's_density_g/cm³": 6.19}, "charge": "+1", "hydrogen_is": "H on metal", "metals_about_the_vacant_site_in_the_perfect_film": "InGaZn2", "atoms_within_4_Å_of_the_defect_or_described_below,_by_their_numbers_in_this_cell,_xyz_in_Å": "the vacant site: 0.51 -0.08 -0.01; H 167: 0.00 0.00 0.00; Zn 68: -0.91 1.27 -0.54; Zn 52: -1.00 -1.17 0.77; In 17: 1.69 -0.80 -2.11; O 83: -2.09 -1.65 -0.93; O 96: 3.25 -0.39 -0.66; O 74: 0.09 1.68 2.31; O 89: 1.77 1.39 -2.12; Ga 41: 1.86 1.36 2.11; O 105: -1.40 1.24 -2.37; O 76: -0.22 -2.86 1.10; O 160: -2.13 -0.34 2.19; O 161: 2.54 2.18 0.62; O 110: 1.41 -2.78 -1.34; O 128: -0.36 3.16 -0.23; Ga 47: 3.18 1.47 -0.91; O 144: 2.48 -0.27 2.63; O 109: -2.87 1.80 -0.09; O 112: -0.13 -1.48 -3.13; Zn 54: 1.56 -3.42 0.50; In 10: -0.75 -3.11 -1.78; In 5: 3.80 -1.24 1.24; In 4: -2.04 -0.51 -3.15; Zn 59: -3.66 0.75 1.26; In 32: -1.27 0.85 3.68; Zn 49: 0.05 3.60 1.75", "about_this_form": ["The perfect film here is a lower form of the cell, to which the search for this defect led."], "nuclei": [{"nucleus": "²H of atom 167", "is": "an H on metal", "neighbours_(and_how_many_O_each_metal_has)": "Zn at 1.65 Å (3 O), Zn at 1.72 Å (3 O); nearest O at 2.82 and 2.86 Å", "C_Q_MHz": {"r²SCAN": 0.046, "LAK": 0.047, "HSE06": 0.048}, "η": {"r²SCAN": 0.8, "LAK": 0.8, "HSE06": 0.81}}, {"nucleus": "¹⁷O of atom 96", "is": "the most changed O within 4 Å", "neighbours_(and_how_many_O_each_metal_has)": "Ga at 1.87 Å (4 O), In at 2.15 Å (5 O), In at 2.17 Å (5 O)", "from_the_defect_Å": 2.83, "in_the_perfect_film": "Ga at 1.84 Å (4 O), Zn at 1.96 Å (4 O), In at 2.16 Å (6 O)", "moved_from_there_Å": 0.52, "in_the_perfect_film_in_r²SCAN": {"C_Q_MHz": 4.46, "η": 0.14}, "C_Q_MHz": {"r²SCAN": 4.12, "LAK": 3.81, "HSE06": 4.38}, "η": {"r²SCAN": 0.43, "LAK": 0.43, "HSE06": 0.44}}, {"nucleus": "⁶⁷Zn of atom 68", "is": "the nearest metal to an H on metal", "neighbours": "O at 1.90, 1.99 and 2.09 Å; H at 1.65 Å; nearest metal Zn at 2.77 Å", "from_the_defect_Å": 1.65, "in_the_perfect_film": "O at 1.88, 1.98, 1.99 and 2.11 Å; nearest metal Zn at 2.96 Å", "moved_from_there_Å": 0.22, "in_the_perfect_film_in_r²SCAN": {"C_Q_MHz": 21.4, "η": 0.57}, "C_Q_MHz": {"r²SCAN": 19.6, "LAK": 20.1, "HSE06": 20.2}, "η": {"r²SCAN": 0.49, "LAK": 0.48, "HSE06": 0.52}}], "other_atoms_within_4_Å": {"columns": "the atom (and its neighbours), its distance from the defect in Å, C_Q in MHz in the perfect film in r²SCAN, the same here in r²SCAN, LAK and HSE06, and η here in r²SCAN", "rows": ["Zn 52 (3 O and 1 H, was 4 O) 1.72 -15.4 -17.2 -17.4 -18.3 0.86", "In 17 (5 O, was 6 O) 2.51 -168 222 219 235 0.31", "O 83 (In2GaZn) 2.82 3.34 3.41 3.23 3.53 0.96", "O 74 (InGaZn) 2.86 5.27 5.28 5.02 5.41 0.57", "O 89 (InGa2) 2.86 4.75 4.96 4.69 5.17 0.60", "Ga 41 (4 O) 2.90 -9.1 20.0 20.2 20.9 0.28", "O 105 (In2Zn) 3.02 4.36 4.30 3.96 4.54 0.10", "O 76 (InZn2) 3.07 3.95 4.40 4.10 4.62 0.93", "O 160 (In2Zn2) 3.08 1.55 -1.45 -1.34 1.54 0.95", "O 161 (InGa2) 3.11 5.93 5.32 4.99 5.50 0.65", "O 110 (In2Zn2) 3.14 -1.65 -1.90 -1.77 -1.99 0.49", "O 128 (InGaZn2) 3.19 -2.74 -2.74 -2.71 -2.79 0.28", "Ga 47 (4 O) 3.21 7.3 11.0 11.0 11.5 0.71", "O 144 (In3Ga) 3.30 -3.19 3.29 3.06 3.41 0.66", "O 109 (InZn3) 3.39 1.90 2.21 2.00 2.33 0.65", "O 112 (In3Zn) 3.46 -2.21 -2.29 -2.14 -2.47 0.33", "Zn 54 (4 O) 3.54 -17.6 -14.3 -14.5 -15.0 0.76", "In 10 (6 O) 3.66 279 281 279 295 0.44", "In 5 (5 O) 3.70 -295 225 222 235 0.58", "In 4 (6 O) 3.79 297 -296 -295 -312 0.99", "Zn 59 (4 O) 3.95 28.0 27.1 27.6 27.4 0.69", "In 32 (5 O) 3.99 207 181 179 191 0.50", "Zn 49 (4 O) 4.00 24.4 29.9 30.5 30.3 0.22"]}, "run_times": ["r²SCAN ground state, with core levels and field gradients, in VASP, 2 runs (168 atoms): 520 to 1,114 s each on 16 vCPUs (AMD EPYC).", "LAK ground state, with core levels and field gradients, in VASP (168 atoms): 481 s on 16 vCPUs (AMD EPYC).", "HSE06 ground state, with core levels and field gradients, in VASP (168 atoms): 3,581 s on 16 vCPUs (AMD EPYC)."]}